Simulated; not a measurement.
{"formula": "SrIn2P2", "space_group": "P6_3/mmc", "property": "spin–orbit splittings at the band edges", "method": {"name": "r²SCAN with spin–orbit coupling", "program": "dft", "known_error": "In our tests on 11 semiconductors with no atom heavier than tellurium, r²SCAN's split-off energies were typically 5% under the measured ones (in Carrier and Wei, arXiv:cond-mat/0403409), while its gaps are usually too narrow, and its spin splittings have had only one test against measurement (Sakano et al., arXiv:1205.3005)."}, "notes": ["The bands, and so the gap, were made self-consistent with spin–orbit coupling, with no atom moved.", "The crystal has an inversion, which with time reversal keeps every level twofold, so no band's spins are split."], "caution": "The crystal's structure or ground state is in some doubt; see the notes after the results.", "structure": {"cell": {"a": 4.106, "c": 17.854}, "sites": [["Sr", "2a", 0, 0, 0], ["In", "4f", "1/3", "2/3", 0.1722], ["P", "4f", "1/3", "2/3", 0.6087]], "relaxed_in": "r²SCAN+rVV10", "starting_structure": "a measured one from the Crystallography Open Database"}, "values": {"r²SCAN_gap_without_the_coupling_eV": 0.81, "r²SCAN_gap_with_the_coupling_eV": 0.81, "valence_top_at": "Γ", "conduction_bottom_at": "Γ", "valence_spin_splitting_meV": 0, "valence_spin_splitting_coefficient_α_eV_Å": 0, "conduction_spin_splitting_meV": 0, "conduction_spin_splitting_coefficient_α_eV_Å": 0}, "ground_state": {"method": "r²SCAN+rVV10", "program": "dft", "energy_above_hull_meV_per_atom": 0, "magnetic_order": "none"}, "notes_on_the_results": {"notes": ["Without the coupling, neither edge is a threefold level that lies clear of the other bands, so no split-off energy is given.", "The remaining notes are on the crystal's structure and ground state.", "Learned potentials relaxed some other structures of this formula and put them higher, and DFT didn't calculate them, so one may still be lower.", "At its size, the gap in r²SCAN+rVV10 is typically 20 to 40% too narrow, by our tests, and can be under half the real one."]}, "run_times": {"this_property": ["r²SCAN single point, 2 runs (10 atoms): 4 s (72 k-points) and 6 s (243 k-points) on 4 vCPUs (AMD EPYC).", "r²SCAN single point with band energies, 2 runs (10 atoms, 128 k-points): 7 s (bands at 13 k-points) and 13 s (bands at 66 k-points) on 4 vCPUs (AMD EPYC).", "r²SCAN+SOC single point with band energies (10 atoms, 98 k-points, with a search for the band edges): 53 s on 16 vCPUs (AMD EPYC).", "Together these used 16 vCPU-minutes."]}}